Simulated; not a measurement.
{"formula": "YSbSe3", "space_group": "R-3", "property": "refractive index and optical absorption", "method": {"name": "r²SCAN+rVV10 by independent particles, moved to HSE06's gap, without excitons, local fields, phonons or spin–orbit coupling", "program": "dft", "known_error": "In our tests on 54 crystals with direct gaps over 1.2 eV, it missed the refractive index measured below the gap by 3% on average, while Abbe numbers were about a quarter too high, and absorption near the edge was often only half the measured."}, "notes": ["If p, d or f levels of Sb form a band edge, spin–orbit coupling mixes them, which can brighten a weak or forbidden transition, though not one that parity forbids.", "The onsets share the error of HSE06's gap. In our tests on 150 semiconductors to which it gave 1 to 4 eV, HSE06 missed the measured gap by 0.3 eV on average, and was up to about 1 eV too narrow in ionic ones.", "Coordinates of k are in the reciprocal axes of the conventional cell.", "The remaining notes are on the crystal's structure and ground state.", "Without spin–orbit coupling, a narrow gap in r²SCAN+rVV10 of a compound of Sb, Te, Hg or Tl can be too wide as well as too narrow."], "caution": "Some of these results are doubtful; see the notes after them.", "structure": {"cell": {"a": 7.2, "c": 19.253}, "sites": [["Y", "6c", 0, 0, 0.1483], ["Sb", "6c", 0, 0, 0.3412], ["Se", "18f", 0.0014, 0.3011, 0.2488]], "relaxed_in": "r²SCAN+rVV10", "starting_structure": "a calculated one from the Alexandria database"}, "values": {"refractive_index_at_long_wavelengths": 3.26, "electronic_permittivity": 10.7, "refractive_index_at_589_nm": 4.24, "refractive_index_at_589_nm_by_polarisation": {"across c": 4.24, "along c": 4.22}, "birefringence_at_long_wavelengths": 0.004, "birefringence_at_589_nm": 0.025, "abbe_number": null, "onset_of_direct_absorption_at_1_per_μm_eV": 1.92, "onset_above_band_gap_eV": 0.37, "onset_of_direct_absorption_at_10_per_μm_eV": 2.28, "direct_absorption_at_589_nm_per_μm": 2.8, "efficiency_of_an_ideal_solar_cell_0.5_μm_thick_by_direct_absorption_percent": 19.2}, "ground_state": {"method": "r²SCAN+rVV10", "program": "dft", "energy_above_hull_meV_per_atom": 94, "magnetic_order": "none"}, "notes_on_the_results": {"notes": ["Every transition is moved up by 0.37 eV, which makes the least direct gap 1.79 eV, as in HSE06. The band gap in HSE06 is 1.54 eV, and without phonons nothing is absorbed between the two.", "The transition across r²SCAN+rVV10's least direct gap, at a point near k = (0, 0.17, 0.17), is forbidden or nearly so: its Kane energy 2|p|²/m is under 0.01 eV. The first transition at that point whose mean Kane energy is 1 eV or more lies 0.74 eV higher.", "The polarisations' onsets lie close together: their spread, from where one reaches 1 per μm to where all do, is 0.08 eV.", "Up to 9 eV, the mean ε₂, smoothed by 0.1 eV, has peaks of 21 at 3.3 eV and 5.3 at 6.6 eV.", "Light of 589 nm lies above the direct gap, so the index there is the real part of a complex one, which we haven't tested and which can change fast with the wavelength. The mean index rises by 0.5942 from 656 to 486 nm, for an Abbe number of 5.5, which doesn't count, since the crystal absorbs at or near those wavelengths.", "Sunlight (AM1.5G) offers 27.6 mA/cm² above the band gap of 1.54 eV, of which a film 500 nm thick on a mirror, with no reflection at its front, absorbs 17.0 by direct transitions. With only the radiative loss of a perfect absorber with that gap, a film's efficiency would be 19.2%.", "Spin–orbit coupling, which is left out, narrows the least direct gap by 0.13 eV, and may move the onsets by as much.", "The remaining notes are on the crystal's structure and ground state.", "Another structure of this formula, one from Alexandria in space group P2_1/m, lies 64 meV per atom below the crystal."]}, "run_times": {"this_property": ["HSE06 single point with band energies (10 atoms, 4×4×4 k-mesh, bands at 2 k-points): 44 s on 16 vCPUs (AMD EPYC).", "r²SCAN+rVV10 single point with independent-particle optics (10 atoms, 4×4×4 k-mesh, 136 bands, k·p interpolation between the k-points): 50 s on 4 vCPUs (AMD EPYC).", "r²SCAN+rVV10 single point with independent-particle optics (10 atoms, 4×4×4 k-mesh, 1 k-point for the optics, 27 empty bands): 18 s on 4 vCPUs (AMD EPYC).", "Together these used 16 vCPU-minutes."]}}